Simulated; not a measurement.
{"material": "amorphous SiO₂/largely crystalline HfO₂ with an oxide layer of 75% W and 25% Rb", "family": "dipole layers between amorphous silica and largely crystalline hafnia", "design": {"dopant": "W", "codopant": "Rb", "share": 25}, "added_cations_1e14_per_cm2": {"Rb": 1.81, "W": 5.44}, "method": "Learned potentials made this structure. NEP89 quenched the two films, and PET-MAD relaxed them, and then, with every mass set to 25 u, melted the middle of the stack at 5000 K, held it at 3200 K for 4.5 ps, cooled it to 1400 K in 9 ps and then to 100 K, and relaxed it. r²SCAN at 500 eV (PAW, Γ point, dipole correction) then relaxed it for up to 12 steps, towards 0.12 eV/Å. Atoms tagged 0 stayed where the potentials put them, and those tagged 2 moved as one body. The undoped stacks' and crystalline oxides' values were calculated beforehand in the DFT code, with the same PAW files. A threshold shift is the vacuum step of a blank, which is the same stack with a layer of HfO₂, less this stack's.", "check_against_measurements": "This method missed its check: for six elements, differences between mean shifts were 0.32 V off, where 0.25 was allowed and predicting no change gives 0.44. That supports a large change's direction, and not its size. The other quantities are unchecked. No measured shift was compared for Rb. No measured shift was compared for W.", "limits": "There is no silicon channel, gate metal or fixed charge, and the layer was put at the interface by hand. The potentials have no explicit long-range electrostatics. PET-MAD's energies favour large dipoles more than r²SCAN's do, so it probably exaggerates differences between layers. The slab's free faces can set its gap. The melt's height is fixed by an assumed volume for each oxide, which the added thickness mostly repeats.", "note": "This is one small glass. Its step scatters from glass to glass by 0.6 to 1.2 V, depending on the layer, so only the mean of many is a prediction. A state's shares are as the DFT code divides it among the atoms, and another division would give other shares.", "zero_of_the_shifts": "The blank only adds HfO₂ to HfO₂, which should shift nothing, yet its vacuum step lies 0.26 ± 0.05 V from that of the stack with no layer, for an unknown cause. So the zero of these shifts is unsure by about that much, and those from the blank were mostly more negative than the measured ones.", "threshold_shift_of_all_cells_V": {"mean": -0.943, "standard_error": 0.091, "cells": 125, "mean_from_the_stack_with_no_layer": -0.665}, "r2SCAN": {"vacuum_step_hafnia_less_silica_eV": -2.236, "slab_gap_eV": 2.36, "highest_filled_state_shares": {"O": 0.93, "Si": 0.05, "Hf": 0.0, "W": 0.0, "Rb": 0.01}, "lowest_empty_state_shares": {"O": 0.37, "Si": 0.0, "Hf": 0.05, "W": 0.58, "Rb": 0.0}, "threshold_shift_V": 0.379, "largest_force_left_eV_per_angstrom": 2.162, "dopants": {"Rb": {"effective_coordination_number": 5.84, "oxygen_bond_angstrom": 2.927, "share_of_its_oxygens_on_Si": 0.33, "share_of_its_oxygens_on_Hf": 0.17}, "W": {"effective_coordination_number": 4.11, "oxygen_bond_angstrom": 1.797, "share_of_its_oxygens_on_Si": 0.04, "share_of_its_oxygens_on_Hf": 0.54}}, "Si_O_Si_bridges": 47, "oxygens_on_one_Si": 2, "O_O_bonds": 0}, "structure_from_the_learned_potentials": {"cell_angstrom": [10.5, 10.5, 31.0], "elements": "O O Si O Si O O O O O Si Si O O O O O O O Si O O Si O O O O O Si O O O O Si O Si O Si O O Si O O O Si O O O Si O Si Si Si Si Si O O O O O O O O O Si Si Si Si O Si O Si Hf O O O Hf Hf O O O O O O Hf Hf O O O O O O O O O O O O O O O Hf Hf O O Hf Hf O O Hf Hf O O O Hf O O Hf Hf Hf O Hf O O O O O Hf O O Hf Hf O Hf O O O O Hf Hf O O Hf Hf W O W O O W Rb O O O O W O W O O O O O O Rb O O O O O W", "tags": "000100110111100000111011001101010000010101100100101111111100111110000000112212212121222121111221222222112111122221221122112121122211211112121112111111111111111111111111111", "positions_angstrom": [[3.497, 2.172, 6.51], [4.709, 10.22, 8.837], [0.591, 2.062, 8.872], [7.37, 2.494, 9.23], [2.102, 1.363, 6.52], [1.678, 7.81, 5.412], [0.714, 2.135, 10.477], [3.811, 4.088, 12.313], [9.574, 1.588, 8.528], [8.611, 0.566, 10.787], [7.005, 3.894, 9.835], [9.466, 5.076, 11.484], [5.726, 3.671, 10.784], [1.025, 2.388, 5.855], [9.637, 4.157, 6.603], [4.038, 8.484, 6.064], [7.383, 0.137, 8.479], [5.687, 0.768, 6.67], [4.822, 8.249, 10.98], [4.906, 4.912, 11.426], [10.282, 6.073, 10.483], [10.448, 8.305, 9.145], [4.666, 1.056, 9.852], [8.353, 4.306, 10.615], [1.365, 6.654, 7.793], [8.922, 6.267, 8.224], [8.067, 7.427, 10.425], [2.345, 7.836, 10.071], [2.509, 8.99, 6.17], [5.059, 9.835, 13.088], [2.26, 10.498, 5.645], [3.463, 1.649, 10.796], [4.19, 7.248, 8.441], [8.236, 1.189, 9.347], [9.948, 6.637, 5.877], [6.011, 10.142, 7.811], [7.526, 5.428, 6.183], [3.912, 7.347, 10.023], [5.747, 3.474, 6.585], [4.194, 7.288, 13.403], [4.978, 2.168, 7.124], [8.653, 6.018, 12.525], [0.059, 4.105, 12.15], [4.911, 2.234, 8.768], [9.001, 5.64, 6.732], [6.811, 8.084, 12.71], [5.216, 6.1, 6.545], [1.629, 1.094, 8.068], [0.533, 2.542, 12.037], [0.963, 3.523, 8.232], [5.139, 8.271, 12.648], [9.401, 7.084, 9.532], [5.733, 0.692, 12.583], [3.498, 2.467, 12.242], [7.433, 6.882, 11.864], [3.926, 5.797, 10.501], [6.174, 5.853, 11.768], [1.964, 2.376, 12.773], [6.573, 4.87, 8.638], [2.074, 9.091, 7.723], [7.276, 0.92, 13.057], [5.824, 0.748, 10.946], [9.862, 1.7, 12.739], [3.779, 8.722, 18.996], [8.724, 0.611, 12.399], [6.244, 4.941, 7.031], [4.938, 7.596, 7.073], [1.471, 7.997, 8.718], [6.199, 8.6, 7.345], [1.042, 6.544, 6.194], [1.518, 5.007, 5.91], [0.704, 3.779, 6.63], [9.841, 9.019, 21.437], [4.474, 2.729, 21.827], [6.371, 6.516, 23.773], [9.871, 3.993, 23.583], [6.16, 4.027, 21.338], [8.121, 5.4, 24.065], [8.117, 9.28, 25.519], [8.167, 10.263, 21.915], [6.371, 3.991, 23.581], [8.173, 4.846, 21.683], [2.871, 6.515, 23.774], [0.492, 2.194, 18.488], [4.62, 5.401, 24.065], [1.119, 0.153, 24.051], [8.124, 6.841, 25.585], [6.848, 2.085, 21.141], [9.87, 1.272, 23.765], [4.694, 10.481, 21.952], [6.274, 5.823, 20.102], [6.674, 9.896, 17.07], [4.586, 5.193, 21.972], [4.618, 9.28, 25.522], [4.621, 6.84, 25.588], [1.064, 6.953, 18.364], [6.368, 9.244, 23.569], [4.619, 4.027, 25.534], [9.871, 6.518, 23.763], [4.618, 1.585, 25.579], [9.871, 9.247, 23.567], [6.371, 7.99, 25.155], [4.645, 6.757, 19.393], [3.118, 2.976, 19.602], [2.871, 9.241, 23.568], [8.284, 6.168, 19.907], [10.082, 3.882, 21.514], [1.307, 2.689, 21.548], [7.935, 1.718, 18.235], [1.12, 5.401, 24.064], [9.871, 7.988, 25.15], [1.121, 4.027, 25.536], [1.12, 1.584, 25.582], [9.929, 7.089, 20.814], [2.871, 7.99, 25.156], [2.87, 1.268, 23.763], [9.877, 10.25, 19.872], [4.208, 3.527, 17.914], [9.871, 2.734, 25.163], [6.37, 2.733, 25.161], [2.863, 0.453, 20.264], [0.955, 1.216, 20.214], [8.119, 4.027, 25.537], [0.257, 1.512, 15.635], [2.869, 3.991, 23.58], [4.626, 7.95, 21.241], [5.926, 7.909, 18.184], [4.619, 0.152, 24.049], [1.116, 6.84, 25.585], [6.37, 1.268, 23.767], [8.071, 0.949, 20.098], [2.942, 4.007, 21.407], [8.12, 1.585, 25.583], [3.008, 9.308, 21.38], [2.764, 2.807, 16.667], [7.996, 4.665, 18.464], [1.015, 10.314, 21.921], [1.119, 9.279, 25.521], [4.773, 1.472, 20.314], [8.12, 0.154, 24.05], [6.251, 10.31, 19.883], [7.779, 7.908, 20.973], [6.293, 9.063, 21.501], [2.87, 2.734, 25.159], [7.555, 8.23, 17.012], [7.044, 7.172, 15.785], [7.577, 3.292, 17.385], [8.592, 3.408, 16.028], [4.188, 5.486, 17.919], [1.347, 1.642, 16.964], [2.734, 7.21, 15.875], [5.593, 3.283, 19.443], [1.162, 9.522, 14.766], [10.273, 4.988, 19.787], [9.537, 2.166, 20.739], [4.884, 9.712, 17.821], [4.134, 9.453, 16.321], [1.07, 6.416, 19.985], [9.05, 9.092, 16.135], [5.887, 3.329, 16.729], [1.16, 5.212, 21.948], [1.545, 8.017, 20.908], [8.536, 7.373, 18.264], [4.602, 0.982, 18.207], [1.852, 6.322, 12.592], [1.849, 0.059, 17.465], [4.704, 1.833, 13.11], [9.284, 9.706, 13.034], [2.818, 5.755, 20.098], [10.312, 7.286, 14.309], [10.058, 8.965, 14.576]]}, "structure_after_r2SCAN": {"cell_angstrom": [10.5, 10.5, 31.0], "elements": "O O Si O Si O O O O O Si Si O O O O O O O Si O O Si O O O O O Si O O O O Si O Si O Si O O Si O O O Si O O O Si O Si Si Si Si Si O O O O O O O O O Si Si Si Si O Si O Si Hf O O O Hf Hf O O O O O O Hf Hf O O O O O O O O O O O O O O O Hf Hf O O Hf Hf O O Hf Hf O O O Hf O O Hf Hf Hf O Hf O O O O O Hf O O Hf Hf O Hf O O O O Hf Hf O O Hf Hf W O W O O W Rb O O O O W O W O O O O O O Rb O O O O O W", "tags": "000100110111100000111011001101010000010101100100101111111100111110000000112212212121222121111221222222112111122221221122112121122211211112121112111111111111111111111111111", "positions_angstrom": [[3.497, 2.172, 6.51], [4.709, 10.22, 8.837], [0.591, 2.062, 8.872], [7.38, 2.501, 9.284], [2.102, 1.363, 6.52], [1.678, 7.81, 5.412], [0.71, 2.134, 10.482], [3.875, 4.093, 12.337], [9.574, 1.588, 8.528], [8.641, 0.568, 10.779], [7.039, 3.922, 9.846], [9.514, 5.124, 11.486], [5.758, 3.71, 10.793], [1.025, 2.388, 5.855], [9.637, 4.157, 6.603], [4.038, 8.484, 6.064], [7.383, 0.137, 8.479], [5.687, 0.768, 6.67], [4.818, 8.258, 10.987], [4.948, 4.942, 11.451], [10.32, 6.075, 10.456], [10.448, 8.305, 9.145], [4.677, 1.055, 9.845], [8.37, 4.344, 10.654], [1.365, 6.654, 7.793], [8.922, 6.267, 8.224], [8.084, 7.418, 10.419], [2.348, 7.848, 10.064], [2.509, 8.99, 6.17], [5.103, 9.862, 13.11], [2.26, 10.498, 5.645], [3.489, 1.669, 10.796], [4.19, 7.248, 8.441], [8.236, 1.189, 9.347], [9.948, 6.637, 5.877], [6.011, 10.142, 7.811], [7.526, 5.428, 6.183], [3.896, 7.35, 10.031], [5.747, 3.474, 6.585], [4.276, 7.367, 13.484], [4.978, 2.168, 7.124], [8.739, 6.085, 12.553], [0.078, 4.122, 12.153], [4.911, 2.234, 8.768], [9.001, 5.64, 6.732], [6.848, 8.133, 12.67], [5.216, 6.1, 6.545], [1.629, 1.094, 8.068], [0.557, 2.571, 12.029], [0.963, 3.523, 8.232], [5.18, 8.292, 12.629], [9.42, 7.081, 9.522], [5.76, 0.718, 12.578], [3.527, 2.49, 12.224], [7.482, 6.903, 11.877], [3.964, 5.812, 10.532], [6.219, 5.864, 11.845], [1.992, 2.412, 12.748], [6.573, 4.87, 8.638], [2.074, 9.091, 7.723], [7.31, 0.964, 13.04], [5.831, 0.746, 10.946], [9.896, 1.706, 12.776], [4.871, 10.314, 18.761], [8.747, 0.624, 12.376], [6.244, 4.941, 7.031], [4.938, 7.596, 7.073], [1.471, 7.997, 8.718], [6.199, 8.6, 7.345], [1.042, 6.544, 6.194], [1.518, 5.007, 5.91], [0.704, 3.779, 6.63], [10.792, 10.657, 21.518], [5.503, 4.369, 21.856], [7.384, 8.147, 23.842], [10.884, 5.624, 23.653], [7.177, 5.676, 21.389], [9.134, 7.031, 24.135], [9.13, 10.91, 25.588], [9.15, 11.941, 21.983], [7.384, 5.622, 23.651], [9.206, 6.492, 21.76], [3.883, 8.146, 23.844], [1.764, 3.394, 18.332], [5.633, 7.032, 24.134], [2.132, 1.784, 24.12], [9.137, 8.472, 25.655], [7.931, 3.775, 21.2], [10.883, 2.903, 23.834], [5.716, 12.144, 22.023], [7.285, 7.486, 20.204], [7.99, 11.438, 17.194], [5.583, 6.837, 22.039], [5.631, 10.911, 25.592], [5.634, 8.471, 25.658], [2.123, 8.644, 18.425], [7.381, 10.875, 23.639], [5.632, 5.658, 25.604], [10.884, 8.149, 23.833], [5.631, 3.216, 25.649], [10.884, 10.878, 23.637], [7.384, 9.621, 25.225], [5.684, 8.437, 19.38], [4.178, 4.65, 19.632], [3.883, 10.872, 23.638], [9.296, 7.822, 20.012], [11.12, 5.528, 21.568], [2.325, 4.332, 21.558], [8.968, 3.386, 18.29], [2.132, 7.032, 24.133], [10.884, 9.619, 25.22], [2.134, 5.658, 25.605], [2.133, 3.215, 25.651], [10.972, 8.742, 20.913], [3.883, 9.621, 25.226], [3.882, 2.898, 23.833], [10.87, 11.875, 19.962], [5.264, 5.194, 17.937], [10.883, 4.365, 25.233], [7.383, 4.364, 25.231], [3.891, 2.069, 20.302], [1.939, 2.827, 20.24], [9.132, 5.657, 25.607], [1.443, 3.528, 15.377], [3.882, 5.622, 23.65], [5.608, 9.678, 21.196], [7.128, 9.565, 18.388], [5.632, 1.782, 24.119], [2.128, 8.47, 25.655], [7.383, 2.899, 23.837], [9.094, 2.622, 20.14], [3.962, 5.642, 21.458], [9.133, 3.216, 25.653], [3.994, 10.994, 21.509], [3.891, 4.44, 16.632], [9.009, 6.312, 18.598], [2.028, 11.974, 21.98], [2.132, 10.91, 25.591], [5.767, 3.114, 20.326], [9.133, 1.785, 24.12], [7.276, 11.983, 19.923], [8.818, 9.606, 21.051], [7.295, 10.741, 21.549], [3.883, 4.364, 25.229], [8.706, 9.719, 17.086], [7.994, 8.553, 16.07], [8.615, 4.974, 17.462], [9.692, 5.112, 16.157], [5.276, 7.131, 17.972], [2.52, 3.227, 16.668], [3.63, 9.239, 15.681], [6.635, 4.898, 19.465], [1.595, 10.206, 13.768], [11.331, 6.648, 19.852], [10.607, 3.87, 20.635], [6.123, 11.326, 17.825], [5.566, 11.068, 16.257], [2.115, 8.085, 20.038], [10.106, 10.294, 15.949], [6.941, 5.002, 16.766], [2.182, 6.855, 22.017], [2.62, 9.682, 20.927], [9.716, 8.968, 18.368], [5.665, 2.558, 18.206], [1.99, 5.911, 13.523], [3.026, 1.616, 16.577], [4.717, 1.844, 13.111], [9.31, 9.713, 13.017], [3.839, 7.39, 20.141], [10.914, 7.888, 14.606], [10.6, 9.535, 14.33]]}, "run_times": ["melt and quench of 2 cells with the learned potential PET-MAD, 64 runs (171 atoms): 2,789 to 5,677 s each on 4 vCPUs (AMD EPYC, Intel Xeon).", "r²SCAN relaxation, 128 runs (171 atoms): 146 to 1,477 s each on 16 vCPUs (AMD EPYC, Intel Xeon).", "HSE06 single point, 4 runs (171 atoms): 483 to 1,180 s each on 16 vCPUs (AMD EPYC, Intel Xeon)."]}